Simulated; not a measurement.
{"series": "One C atom in each repeat of the asymmetric 70° boundary (10 -6 -4 1)/(8 -6 -2 -9) of Ru (hcp)", "what_changes": "its site, of which the three lowest are chosen and the rest sampled", "about": "These values are gathered from the members' own records, and the series may have further members that aren't given here. A pair of members is compared in the methods that have both. The methods disagree on it if two put it in opposite orders, each by more than any stated margin, and it's otherwise too close to tell if one is within that margin. Signs are counted likewise. A percentage is null where the mean size is within the margin. Agreement between methods doesn't show that they're right.", "quantities": [{"quantity": "the added specific resistance at 300 K, in fΩ m²", "methods_and_checks": ["Plane-wave DFT, of one flat boundary in a small repeat, which r²SCAN relaxed from learned potentials' proposals. Clean, it has about 0.76 fΩ m² in r²SCAN. A resistance is from the Landauer transmission, and leaves out the perfect crystals' ballistic one. We found no usable measurement of what a known amount of an impurity adds to a boundary's resistance. On elemental metals' clean boundaries this method missed its lab check, as in earlier studies, since real polycrystals resisted up to several times as much. These energies haven't been compared with measurements."], "members": [{"member": "number 1 of a learned potential's 94 sites", "r²SCAN": -0.022, "PBEsol": -0.025, "LAK": -0.019}, {"member": "number 2 of a learned potential's 94 sites", "r²SCAN": -0.037, "PBEsol": -0.039, "LAK": -0.037}, {"member": "number 3 of a learned potential's 94 sites", "r²SCAN": 0.005, "PBEsol": 0.005, "LAK": 0.006}, {"member": "number 9 of a learned potential's 94 sites", "r²SCAN": 0.012, "PBEsol": 0.012, "LAK": 0.012}, {"member": "number 19 of a learned potential's 94 sites", "r²SCAN": 0.078, "PBEsol": 0.078, "LAK": 0.082}, {"member": "number 29 of a learned potential's 94 sites", "r²SCAN": 0.095, "PBEsol": 0.093, "LAK": 0.098}, {"member": "number 39 of a learned potential's 94 sites", "r²SCAN": 0.055, "PBEsol": 0.055, "LAK": 0.055}, {"member": "number 49 of a learned potential's 94 sites", "r²SCAN": 0.041, "PBEsol": 0.04, "LAK": 0.043}, {"member": "number 59 of a learned potential's 94 sites", "r²SCAN": 0.112, "PBEsol": 0.112, "LAK": 0.114}, {"member": "number 69 of a learned potential's 94 sites", "r²SCAN": 0.03, "PBEsol": 0.03, "LAK": 0.032}, {"member": "number 79 of a learned potential's 94 sites", "r²SCAN": 0.049, "PBEsol": 0.047, "LAK": 0.052}, {"member": "number 89 of a learned potential's 94 sites", "r²SCAN": 0.085, "PBEsol": 0.085, "LAK": 0.085}], "agreement": {"margin": 0.01, "all methods": {"on_each_member's_sign": {"agree": 11, "disagree": 0, "too_close_to_tell": 1}, "on_each_pair's_order": {"agree": 60, "disagree": 0, "too_close_to_tell": 6}}, "PBEsol against r²SCAN": {"on_each_member's_sign": {"agree": 11, "disagree": 0, "too_close_to_tell": 1}, "on_each_pair's_order": {"agree": 60, "disagree": 0, "too_close_to_tell": 6}, "mean_difference": -0.000833, "mean_absolute_difference_as_percent_of_the_mean_size": 1.6, "mean_absolute_difference_in_changes_between_members_as_percent_of_their_mean_size": 2.1}, "LAK against r²SCAN": {"on_each_member's_sign": {"agree": 11, "disagree": 0, "too_close_to_tell": 1}, "on_each_pair's_order": {"agree": 61, "disagree": 0, "too_close_to_tell": 5}, "mean_difference": 0.00167, "mean_absolute_difference_as_percent_of_the_mean_size": 3.2, "mean_absolute_difference_in_changes_between_members_as_percent_of_their_mean_size": 3.0}}}, {"quantity": "the segregation energy from the bulk, in eV for each guest, which favours the boundary if negative", "methods_and_checks": ["Plane-wave DFT, of one flat boundary in a small repeat, which r²SCAN relaxed from learned potentials' proposals. Clean, it has about 0.76 fΩ m² in r²SCAN. A resistance is from the Landauer transmission, and leaves out the perfect crystals' ballistic one. We found no usable measurement of what a known amount of an impurity adds to a boundary's resistance. On elemental metals' clean boundaries this method missed its lab check, as in earlier studies, since real polycrystals resisted up to several times as much. These energies haven't been compared with measurements."], "members": [{"member": "number 1 of a learned potential's 94 sites", "r²SCAN": -1.53, "PBEsol": -1.63, "RPBE": -1.36}, {"member": "number 2 of a learned potential's 94 sites", "r²SCAN": -1.73, "PBEsol": -1.71, "RPBE": -1.52}, {"member": "number 3 of a learned potential's 94 sites", "r²SCAN": -1.56, "PBEsol": -1.58, "RPBE": -1.36}, {"member": "number 9 of a learned potential's 94 sites", "r²SCAN": -1.3, "PBEsol": -1.34, "RPBE": -1.13}, {"member": "number 19 of a learned potential's 94 sites", "r²SCAN": -1.23, "PBEsol": -1.17, "RPBE": -1.08}, {"member": "number 29 of a learned potential's 94 sites", "r²SCAN": -0.99, "PBEsol": -0.86, "RPBE": -0.82}, {"member": "number 39 of a learned potential's 94 sites", "r²SCAN": -0.85, "PBEsol": -0.77, "RPBE": -0.7}, {"member": "number 49 of a learned potential's 94 sites", "r²SCAN": -0.43, "PBEsol": -0.42, "RPBE": -0.38}, {"member": "number 59 of a learned potential's 94 sites", "r²SCAN": -0.14, "PBEsol": -0.05, "RPBE": -0.06}, {"member": "number 69 of a learned potential's 94 sites", "r²SCAN": -0.12, "PBEsol": -0.01, "RPBE": -0.02}, {"member": "number 79 of a learned potential's 94 sites", "r²SCAN": 0.06, "PBEsol": 0.12, "RPBE": 0.08}, {"member": "number 89 of a learned potential's 94 sites", "r²SCAN": 0.43, "PBEsol": 0.59, "RPBE": 0.48}], "agreement": {"margin": 0.1, "all methods": {"on_each_member's_sign": {"agree": 9, "disagree": 0, "too_close_to_tell": 3}, "on_each_pair's_order": {"agree": 60, "disagree": 0, "too_close_to_tell": 6}}, "PBEsol against r²SCAN": {"on_each_member's_sign": {"agree": 9, "disagree": 0, "too_close_to_tell": 3}, "on_each_pair's_order": {"agree": 61, "disagree": 0, "too_close_to_tell": 5}, "mean_difference": 0.0467, "mean_absolute_difference_as_percent_of_the_mean_size": 8.5, "mean_absolute_difference_in_changes_between_members_as_percent_of_their_mean_size": 10.4}, "RPBE against r²SCAN": {"on_each_member's_sign": {"agree": 9, "disagree": 0, "too_close_to_tell": 3}, "on_each_pair's_order": {"agree": 62, "disagree": 0, "too_close_to_tell": 4}, "mean_difference": 0.127, "mean_absolute_difference_as_percent_of_the_mean_size": 14.7, "mean_absolute_difference_in_changes_between_members_as_percent_of_their_mean_size": 8.7}}}]}